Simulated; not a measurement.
{"formula": "YTaO4", "space_group": "C2/c", "property": "point defect", "of": {"defect": "Nd on Y's site"}, "method": {"name": "r²SCAN supercell at one k-point, searched from several starting structures in PBEsol, corrected for its size, and set against HSE06's band edges, with the 4f electrons of Nd held in the core, as many as Nd³⁺ has", "program": "VASP 6.6.1, with our DFT code for the band edges and the permittivity, and pydefect 0.10.1 for the correction", "known_error": "This sort of defect wasn't checked systematically, but donors' levels deeper than 0.1 eV were 0.4 eV from measured ones on average, and anion vacancies' 0.6 eV; any level at which the 4f shell of Nd gains or loses an electron is missing, and so is any charge that needs one; formation energies were 0.5 eV off for Schottky and Frenkel pairs, nearly all in halides, and a like calculation of neutral oxygen vacancies was 0.8 eV off."}, "notes": ["Charges from +2 to −2 were calculated, in a supercell of 60 atoms whose images lie 9.8 Å apart. There, at one mean-value k-point, away from Γ, VASP relaxed 15 defect structures with PBEsol, and then, with r²SCAN, the best at each charge that the defect held. A relaxation stops, often at its first step in the second functional, once it is predicted to gain under 4 meV more in the first or 8 meV in the second, and that gain is counted. One that runs out of steps may have up to 50 meV left. The size correction (after Kumagai and Oba) uses a static permittivity of 13 to 29 by axis.", "The 4f electrons of Nd are held in the core, so any band edge, level or trapping that they would bring is left out.", "O₂ is taken as no richer than at 1000 K and 1 bar, and all else is at 0 K.", "An electron that might trap itself beside it wasn't sought. Only the nearest neighbours are listed, so longer bonds may be left out. In such a compound of Ta, HSE06's gap may be too wide as well as too narrow, and the levels' depths err with it. The edges' error also passes into the formation energies of charged states, and of those with a shallow or localised carrier.", "The remaining notes are on the crystal's structure and ground state.", "In a wide-gap oxide of Ti, V, Nb, Ta, Mo or W, the gap in r²SCAN is typically 0 to 15% below the measured edge of absorption, by our tests."], "caution": "Some of these results are doubtful; see the notes after them.", "values": {"host_band_gap_eV": 5.71, "stable_charges": [0], "transition_levels": [], "formation_energy_with_fermi_level_at_valence_band_top_eV": {"0": 0.18}, "formation_energy_with_fermi_level_in_mid_gap_eV": 0.18, "growth_for_these_energies": {"favours_the_defect": "most", "chemical_potentials_from_elements_at_0_K_eV": {"Nd": -2.57, "Y": -2.93}, "in_equilibrium_with": ["solid NdTaO₄ from the Materials Project"]}}, "structure": {"cell": {"a": 6.99, "b": 10.966, "c": 5.06, "beta": 130.65}, "sites": [["Y", "4e", 0, 0.1314, 0.25], ["Ta", "4e", 0, 0.6018, 0.25], ["O", "8f", 0.1575, 0.2903, 0.6607], ["O", "8f", 0.2426, 0.4686, 0.2118]], "relaxed_in": "r²SCAN", "starting_structure": "a calculated one from the Materials Project"}, "ground_state": {"method": "r²SCAN", "program": "our DFT code", "energy_above_hull_meV_per_atom": 0, "magnetic_order": "none"}, "notes_on_the_results": {"notes": ["Aligned by the mean electrostatic potential, HSE06's valence-band top lies 0.72 eV below r²SCAN's, and its conduction-band bottom 0.36 eV above r²SCAN's, whose gap is 4.63 eV with the supercell's settings. These values leave out spin–orbit coupling, which hardly changes the ground state's gap. Unless it is said below, a deep level stays put while those edges move, so its depth changes by that edge's shift.", "At a charge of 0, it has 8 O at 2.36 to 2.49 Å, where Y had 8 O at 2.29 to 2.45 Å. At a charge of +1 the defect has the localised hole. 60% of its orbital is on one O, with 14% on another O nearby. The first O's bond to Ta, of 1.86 Å, lengthens by 0.13 Å, its bond to Y, of 2.35 Å, lengthens by 0.08 Å, and its bond to Nd, of 2.36 Å, lengthens by 0.08 Å.", "The following capture's numbers are only for information, and aren't settled, since the energy of one of its two charges isn't. At a charge of +1 the defect can capture an electron from the conduction-band bottom, which frees 5.25 eV. The atoms then move, by 2.6 amu^½ Å in mass-weighted distance, and give 1.00 eV to phonons, so the emission peaks at 4.25 eV. Of that relaxation, 0.33 eV is the correction for the cell's size, mostly for the ions' polarisation beyond it. The motion and its forces are only those within the cell. By the forces that set off that motion, the phonons' mean energy is 53 meV, and so the Huang–Rhys factor is 19. That makes the band 0.54 eV wide at half its height in the cold, and 0.62 eV at 300 K. The two states' parabolas cross 4.5 eV up, which is the classical barrier to capture without light. Any error in HSE06's gap passes into these energies.", "A hole traps itself beside it by 0.46 eV, and in the perfect crystal by 0.46 eV, so the defect hardly binds it, and the energy and levels at a charge of +1 aren't counted.", "These numbers aren't settled, and are only for information. With the Fermi level at the valence-band top, the formation energy came out at 0.92 eV at a charge of +2 and −0.28 eV at +1. A localised carrier's energy is from an orbital of the distorted cell without it, and moves with its band edge from r²SCAN to HSE06. Counted from the valence-band top, the runs put the level (+1/0) at 0.46 eV.", "Another form of this crystal is 4 meV per atom lower, so this one may be unstable to a distortion that this supercell can't hold."]}, "run_times": {"this_property": ["Our DFT code, r²SCAN single point (12 atoms, 75 k-points): 8 s on 4 vCPUs (AMD EPYC).", "Our DFT code, HSE06 single point with band energies (12 atoms, 45 k-points, bands at 4 k-points): 39 s on 16 vCPUs (AMD EPYC).", "Our DFT code, r²SCAN single point with band energies (12 atoms, 147 k-points, bands at 4 k-points): 11 s on 4 vCPUs (AMD EPYC).", "Our DFT code, r²SCAN DFPT Γ-point phonons, permittivity and Born charges with their ground state (12 atoms, 75 k-points, further k-points of its own for the field's response): 18 s on 16 vCPUs (AMD EPYC).", "pydefect, finite-size charge corrections, 20 runs: 2 to 4 s each on 4 vCPUs (AMD EPYC), summing to 54 s.", "Its runs, timed or not, include those on the perfect crystal, and any on an element, but not those behind its hull of competing phases."]}}